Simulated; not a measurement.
{"formula": "CsAgBi2O4", "space_group": "C2/m", "property": "band gap", "method": {"name": "HSE06, without phonons or spin–orbit coupling, but for the values that name the coupling", "program": "dft", "known_error": "In our tests on 80 compounds of Cu or Ag, HSE06 missed the measured gap by 0.35 eV on average, and was usually too narrow."}, "notes": ["HSE06's band edges were sought on its k-mesh, at points where the ground state's bands lie at or near their edges, and where its own levels pointed to a narrower gap. So a place that symmetry doesn't fix is usually taken from those bands, and is only rough.", "The change that spin–orbit coupling makes to the gap is from HSE06 made self-consistent with it.", "Coordinates of k are in the reciprocal axes of the conventional cell."], "structure": {"cell": {"a": 15.28, "b": 3.526, "c": 6.43, "beta": 101.59}, "sites": [["Cs", "2a", 0, 0, 0], ["Ag", "2d", 0, 0.5, 0.5], ["Bi", "4i", 0.2073, 0, 0.7654], ["O", "4i", 0.1989, 0, 0.0888], ["O", "4i", 0.3921, 0, 0.2576]], "relaxed_in": "r²SCAN+rVV10", "starting_structure": "a calculated one, made by putting other elements into a structure from the Materials Project or the Crystallography Open Database and relaxing it with the learned potential PET-OMat"}, "values": {"band_gap_eV": 2.97, "gap_type": "indirect", "valence_top_at": "zone-boundary point k = (1, 0, 0)", "conduction_bottom_at": "near k = (0.44, 0, 0.33)", "least_direct_gap_eV": 3.08, "least_direct_gap_at": "near k = (0.52, 0, 0.26)", "band_gap_with_spin_orbit_eV": 2.85, "least_direct_gap_with_spin_orbit_eV": 2.95}, "ground_state": {"method": "r²SCAN+rVV10", "program": "dft", "energy_above_hull_meV_per_atom": 62, "band_gap_eV": 2.2, "band_gap_with_spin_orbit_eV": 2.09, "magnetic_order": "none"}, "run_times": {"this_property": ["HSE06 single point with band energies, 2 runs (8 atoms): 9 s (25 k-points, bands at 4 k-points) and 21 s (64 k-points, bands at 7 k-points) on 16 vCPUs.", "HSE06+SOC single point with band energies (8 atoms, 25 k-points, bands at 4 k-points): 56 s on 16 vCPUs (Intel Xeon).", "Together these used 23 vCPU-minutes."]}}